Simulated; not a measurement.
{"formula": "Sc2Ti2CSb2", "space_group": "I4/mmm", "property": "orbital make-up of the electronic states", "method": {"name": "r²SCAN, with Löwdin's projections of the states", "program": "our DFT code", "known_error": "In our tests on 61 crystals, our DFT code and VASP agreed within 0.05 eV on a centre and 1 point on a share nine times in ten, but another choice of orbitals often changes a share by 10 to 60% of itself, and typically moves a centre by 0.1 eV, or by 0.3 for an early metal's d and 0.7 for a metal's p."}, "notes": ["Our DFT code projects the states on free atoms' orbitals, made orthogonal by Löwdin's method, and our own script averages over energy, so counts and shares are approximate.", "A shell's centre is the mean energy of the middle 80% of its filled states, over all its element's atoms, and its marks are the means around their 10% and 90% points. Its count includes its share of the bonds, so a formally empty shell has one too.", "Energies are from the Fermi level, and states are counted down to −17 eV. A shell may have gaps between its marks, so its centre is a mean and needn't be a level. Weight in a distant band can pull a mark far out, and the centre too.", "Densities of states are of both spins, and are converged to about 5%, except beside narrow peaks and in dips. Those at the Fermi level are averaged over about 0.1 eV, so beside a steep edge they take in its tail.", "The rest of the states lies in shells that aren't named, such as most elements' outer s, or in no orbital, as between the atoms. Most metals' empty p shells aren't projected on, so their neighbours' counts and shares take in part of that weight.", "The d shell of Sc is wide enough to take in part of the neighbours' states, so its weight in the filled states and at the Fermi level can be too high.", "These states are calculated without spin–orbit coupling, which would split Sb 5p."], "caution": "The crystal's structure or ground state is in some doubt; see the notes after the results.", "values": {"filled_shells": {"Sc 3d": {"electrons_per_atom": 2.0, "centre_eV": -2.31, "lower_mark_eV": null, "upper_mark_eV": -0.2}, "Ti 3d": {"electrons_per_atom": 2.9, "centre_eV": -2.32, "lower_mark_eV": -6.3, "upper_mark_eV": -0.3}, "C 2p": {"electrons_per_atom": 3.4, "centre_eV": -3.65, "lower_mark_eV": -5.3, "upper_mark_eV": -2.3}, "Sb 5s": {"electrons_per_atom": 1.6, "centre_eV": -10.28, "lower_mark_eV": -10.8, "upper_mark_eV": -8.9}, "Sb 5p": {"electrons_per_atom": 3.9, "centre_eV": -3.56, "lower_mark_eV": -5.2, "upper_mark_eV": -2.4}}, "states_at_the_fermi_level_per_eV_per_atom": 0.55, "mean_states_per_eV_per_atom_in_ranges_from_the_fermi_level": {"−1.5 to 0 eV": 0.4, "−0.3 to 0 eV": 0.73, "0 to 0.3 eV": 0.57, "0 to 1.5 eV": 0.82}, "shares_at_the_fermi_level_percent": {"Ti 3d": 43, "Sc 3d": 42, "Sb 5p": 6, "C 2p": 3, "the rest": 6}, "states_at_the_fermi_level_per_eV_per_atom_of_its_element": {"Sc 3d": 0.8, "Ti 3d": 0.82, "C 2p": 0.13, "Sb 5s": 0.005, "Sb 5p": 0.11}}, "structure": {"cell": {"a": 4.225, "c": 14.705}, "sites": [["Sc", "4e", 0, 0, 0.1567], ["Ti", "4c", 0, 0.5, 0], ["C", "2a", 0, 0, 0], ["Sb", "4e", 0, 0, 0.3586]], "relaxed_in": "r²SCAN", "starting_structure": "a calculated one from the Alexandria database"}, "ground_state": {"method": "r²SCAN", "program": "our DFT code", "energy_above_hull_meV_per_atom": 52, "magnetic_order": "antiferromagnetic"}, "notes_on_the_results": {"notes": ["Part of Sc 3d lies far down, among the s bands, which pull its lower mark down to −6.9 eV, so that isn't given as a value.", "Within 1.5 eV of the Fermi level the density of states, per eV and atom and averaged over about 0.1 eV, is highest (1.23) at the upper end of that range. Within 1.5 eV of the Fermi level it is lowest (0.037) at −1.15 eV.", "The remaining notes are on the crystal's structure and ground state.", "Only some starts reach its moments, and DFT often gives such a metal moments that the real one lacks, so this one's may not be real."]}, "run_times": {"this_property": ["Our DFT code, r²SCAN single point with density of states (14 atoms, 294 k-points, 1,584-point k-mesh for the density of states, spin-polarised): 2.3 min on 16 vCPUs (AMD EPYC)."]}}